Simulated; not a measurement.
{"formula": "YScIr2", "space_group": "P4/mmm", "property": "surface energy and work function", "of": {"face": "(1 0 0)", "terminations": ["YSc, with 2 Ir at 1.63 Å beneath it as cut", "2 Ir, with YSc at 1.63 Å beneath it as cut"]}, "method": {"name": "r²SCAN on a slab", "program": "dft", "known_error": "In our r²SCAN tests, work functions were 0.2 eV too low on average and up to 0.7 (37 faces of 16 crystals), and five elements' mean surface energies within 21% of measurement; compounds' are untested."}, "notes": ["The surface stress is rough: in our test on one face of a metal, it went from 0.8 to 1.9 N/m with the mesh and the thickness.", "The slab's two sides differ, so its energy and stress are their means, and any pair of numbers is in the order of the terminations.", "The slab is bare and stoichiometric. A learned potential (PET-OMat) chose its cut and starting positions, from which r²SCAN relaxed it, with its middle held. A reconstruction may have been missed, and no other thickness was tried.", "The values leave out spin–orbit coupling."], "values": {"mean_surface_energy_J_per_m2": 2.4, "work_function_eV": [3.54, 4.43], "mean_tensile_surface_stress_averaged_over_directions_N_per_m": -0.2, "outer_atoms_move_out_from_slab_middle_A": [{"Y": 0.04, "Sc": -0.12}, {"Ir": -0.36}]}, "structure": {"cell": {"a": 3.262, "c": 6.844}, "sites": [["Y", "1a", 0, 0, 0], ["Sc", "1b", 0, 0, 0.5], ["Ir", "2h", 0.5, 0.5, 0.2703]], "relaxed_in": "r²SCAN", "starting_structure": "a calculated one from the Alexandria database", "slab": {"atoms": 20, "thickness_A": 16.3, "surface_cell": {"a": 3.26, "b": 6.84, "gamma": 90.0}}}, "ground_state": {"method": "r²SCAN", "program": "dft", "energy_above_hull_meV_per_atom": 28, "magnetic_order": "none"}, "notes_on_the_results": {"notes": ["The cut breaks 17.9 Sc–Ir (2.79 Å), 17.9 Y–Ir (2.96 Å), 9.0 Ir–Ir (3.26 Å), 4.5 Sc–Sc (3.26 Å) and 4.5 Y–Y (3.26 Å) bonds per nm², for the two new faces together.", "Another cut of this face gives 2.01 J/m².", "Another cut of this face gives 2.22 J/m²."]}, "run_times": {"this_property": ["The learned potential PET-OMat, first guess at the structure, which DFT may not use (4 atoms): 11 s on 4 vCPUs (AMD EPYC).", "The learned potential PET-OMat, screening and relaxations of candidate slabs, 4 runs (at most 112 atoms): from 16 s (1 face) to 2.4 min (14 faces) on 16 vCPUs, summing to 3.8 min.", "r²SCAN relaxation in a fixed cell, 5 runs (cell with vacuum): from 25 s (16 atoms, 64 k-points, 4 steps) to 97 s (20 atoms, 72 k-points, 5 steps) on 16 vCPUs (Intel Xeon), summing to 5.3 min.", "r²SCAN single point, 5 runs: from 14 s (8 atoms, 1,620 k-points) to 4.8 min (40 atoms, 81 k-points, cell with vacuum) on 16 vCPUs (Intel Xeon), summing to 9.3 min.", "r²SCAN single point, 4 runs: from 38 s (8 atoms, 1,440 k-points) to 86 s (16 atoms, 144 k-points, cell with vacuum) on 4 vCPUs (Intel Xeon), summing to 3.6 min.", "Together these used 5.1 vCPU-hours.", "These runs were for 5 cuts of its faces together."]}}